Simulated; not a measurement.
{"formula": "Ra2Eu(BO3)2", "space_group": "C2/m", "property": "electric field gradients and quadrupole couplings", "method": {"name": "r²SCAN", "program": "dft", "known_error": "In our tests on 74 crystals, none a known magnet or with a U, 83 quadrupole couplings lay typically 10% from the measured ones, but small ones can be far off, and in four salts with nearly degenerate d orbitals Fe's Mössbauer splittings were mostly 1.6 to 3 times too large."}, "notes": ["The gradients are for atoms at rest. Vzz is the tensor's principal value of largest size. A coupling is the size of eQVzz/h, for the isotope's tabulated quadrupole moment Q (Stone, IAEA, INDC(NDS)-0833, 2021). A site's number counts its element's sites in the structure's order.", "Spin–orbit coupling is left out, which can move the gradients at and beside Eu. In our tests it moved some heavy elements' by next to nothing, and Bi's in Bi₂Se₃ by over half.", "We haven't compared a gradient at Eu with measurement, so the known error doesn't cover it.", "We haven't compared a gradient at Ra with measurement, so the known error doesn't cover it.", "The gradients are those of the magnetic state, whose order, uneven filling of the orbitals or slight distortion can give a site a gradient or an asymmetry that the structure's symmetry forbids. Where it makes a site's atoms differ, the largest is given. An NQR line leaves out the hyperfine field of that order, which would split it.", "The remaining notes are on the crystal's structure and ground state.", "Nearly all the compounds of Ra from which the hull is built are copies of like elements' compounds, so a missing competing phase is likelier than usual.", "r²SCAN can make the volume of a compound of divalent Eu 5% too small.", "r²SCAN can choose the wrong magnetic order in a metal."], "caution": "Some of these results are doubtful; see the notes after them.", "values": {"sites": {"Ra": {"Vzz_1e21_V_per_m2": 29.5, "asymmetry": 0.13}, "Eu": {"Vzz_1e21_V_per_m2": -10.3, "asymmetry": 0.38, "isotope": "151Eu", "quadrupole_coupling_size_MHz": 225, "highest_NQR_line_MHz": 65.8}, "B": {"Vzz_1e21_V_per_m2": 2.62, "asymmetry": 0.04, "Vzz_axis": "at 89° to its shortest bond (to O)", "isotope": "11B", "quadrupole_coupling_size_MHz": 2.57, "highest_NQR_line_MHz": 1.29}, "O1": {"Vzz_1e21_V_per_m2": -5.83, "asymmetry": 0.62, "isotope": "17O", "quadrupole_coupling_size_MHz": 3.61, "highest_NQR_line_MHz": 1.02}, "O2": {"Vzz_1e21_V_per_m2": -5.76, "asymmetry": 0.71, "isotope": "17O", "quadrupole_coupling_size_MHz": 3.56, "highest_NQR_line_MHz": 0.989}}}, "structure": {"cell": {"a": 10.032, "b": 5.581, "c": 6.982, "beta": 119.96}, "sites": [["Ra", "4i", 0.2103, 0, 0.6859], ["Eu", "2a", 0, 0, 0], ["B", "4i", 0.4403, 0, 0.2483], ["O", "4i", 0.2839, 0, 0.1738], ["O", "8j", 0.0189, 0.2852, 0.2804]], "relaxed_in": "r²SCAN", "starting_structure": "a guess, made by putting other elements into another crystal's structure, with its cell estimated from like compounds, by learned potentials and a fit to DFT's volumes"}, "ground_state": {"method": "r²SCAN", "program": "dft", "energy_above_hull_meV_per_atom": 0, "magnetic_order": "ferromagnetic", "kind_of_order_is_decided_in_this_method": false}, "notes_on_the_results": {"notes": ["By Löwdin's projections, B's p orbital along the axis of Vzz holds 0.56 electrons, and the two across it 0.65 each on average. These counts move charge from anions to cations, so they compare only between sites with like neighbours, and to about 0.03 electron. In our tests an imbalance of under 0.2 electron followed the gradient poorly.", "At Ra, Eu, O1 and O2, a coarser mesh of k-points may change the gradient by up to a quarter, or by 0.04 × 10²¹ V/m² where it is small.", "The remaining notes are on the crystal's structure and ground state.", "The magnetic order is undecided, since the lowest states are too close to rank with confidence.", "r²SCAN puts europium's filled 4f states too high, which often closes a gap, and then makes its magnetic order unreliable. In that functional the crystal's electrons nearly fill whole bands, so the real one may well be a semiconductor.", "Spin–orbit coupling takes the ground state's density of states at the Fermi level from 0.04 to 0.00 per eV per atom."]}, "run_times": {"this_property": ["r²SCAN single point with electric field gradients, 2 runs (11 atoms, spin-polarised): 51 s (480 k-points) and 2.0 min (1,152 k-points) on 16 vCPUs (Intel Xeon).", "r²SCAN single point (11 atoms, 480 k-points, spin-polarised): 47 s on 16 vCPUs (Intel Xeon).", "Together these used 58 vCPU-minutes."]}}